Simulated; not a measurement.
{"subject": "Segregation of Ru in place of Al to the Σ5 (310)[001] symmetric tilt boundary of CuAl2 (θ phase)", "series": ["Guests in place of Al at the Σ5 (310)[001] symmetric tilt boundary of CuAl2 (θ phase), in which the guest changes", "Ru in place of Al at the grain boundaries of CuAl2 (θ phase), in which the boundary changes"], "method": "Plane-wave PAW r²SCAN, at a cutoff of 450 eV, with no spin–orbit coupling, zero-point energy or entropy. The periodic cell has 168 sites and one guest for every 0.91 nm² of the boundary, 9.6 Å from its images. Its size is fixed, and its second boundary, whose atoms are held, is 13.4 Å away. The learned potential PET-MAD proposed forms at the boundary from 66 starts. r²SCAN relaxed 9 of those forms, mostly the likeliest to be lowest. The perfect crystal, in a cell of 96 sites, was searched likewise. Throughout, the perfect crystal included, the guest replaces one Al atom. It may prefer another sort of site, which isn't compared here. A guest beside a vacancy wasn't tried, and a large one may lie lower there. Relaxations ran to 0.015 eV/Å, looser than the program's default, on 4 k-points with a Gaussian smearing of 0.25 eV. Each energy is a single point on 23 k-points, at a smearing of 0.15 eV, with a search for lower electronic states, extrapolated to no smearing. In those the program solves a few k-points and interpolates to the rest, which isn't its default, and the search's trials take a coarser mesh. The other cells' meshes are about as dense. The other methods are such single points on r²SCAN's lowest structures, scaled to their own volume of CuAl2: PBEsol (360 eV, lengths × 1.0011) and RPBE (360 eV, lengths × 1.0199). Neighbours are an element's atoms up to 1.25 times as far as its nearest. A Bader charge is left out where the program warned that the basins are ill-defined. A segregation energy is a form's energy less that of the guest's lowest form in the perfect crystal, so a negative one means that the boundary binds it. Whether the guest would dissolve or precipitate isn't tested.", "known_errors": "In our tests on 6 cases in conducting compounds, twice the area moved the lowest segregation energy by 0.03 eV on average (3% of the mean size, and at most 0.05 eV), and the change in the work of separation by 0.02 eV on average (2% of the mean size, and at most 0.03 eV). Harder searches on other potentials found a form over 0.05 eV lower, in the bulk or at the boundary, in 1 of 20 random cases, and on the faces in 1 of 20. The wider cells were of NiAl, RuAl and TiN, the searches were in those, ZrN and TaN, and neither had a silicide or an antisite.", "lab_check": "Too few measurements could be compared to pass or fail our segregation energies in conducting compounds. Against the only one, a loosely measured free energy in NiAl, r²SCAN bound the guest too strongly, by 438% of the measured size.", "clean_boundary": {"method": "r²SCAN", "crystal": "θ phase", "sigma": 5, "disorientation_deg": 36.87, "energy_J_m2": 0.273, "excess_volume_A": 0.07, "work_of_separation_J_m2": 2.49, "roomiest_hole_radius_A": 1.96, "roomiest_hole_radius_in_the_bulk_A": 1.85, "repeat_in_coincidence_cells": 1, "found_by": "A search of 829 trials on interatomic potentials, ranked by the learned PET-MAD, varied the grains' slide, the boundary's number of atoms and its repeat, at the crystal's composition. r²SCAN relaxed the lowest candidates, and this is the lowest of those that ended soundly, or the simplest that ties with it."}, "in_the_perfect_crystal": [{"form": "in place of Al", "r²SCAN": {"site_without_the_guest": {"neighbours": "4 Cu at a mean 2.56 Å and 11 Al at a mean 3.04 Å", "Voronoi_volume_A3": 15.6}, "guest_to_neighbours_A": {"Al": [2.45, 2.78, 2.79, 2.87, 2.88, 2.89, 2.9, 2.98, 3.01], "Cu": [2.71, 2.72, 2.72, 2.74]}, "guest_Voronoi_volume_A3": 15.0, "largest_move_of_the_host_A": 0.24, "guest_Bader_charge_e": -1.53}}], "at_the_boundary": [{"form": "in place of Al, on the plane", "such_places_per_nm2": 2.2, "r²SCAN": {"site_without_the_guest": {"neighbours": "2 Cu at a mean 2.54 Å and 11 Al at a mean 2.90 Å", "Voronoi_volume_A3": 15.5}, "guest_off_that_site_A": 0.53, "guest_to_neighbours_A": {"Al": [2.53, 2.53, 2.57, 2.57, 2.6, 2.75, 2.94, 2.94], "Cu": [2.64, 2.88]}, "guest_Voronoi_volume_A3": 14.6, "largest_move_of_the_host_A": 0.27, "guest_Bader_charge_e": -3.06, "segregation_energy_eV": -0.72}}, {"form": "off its site, 1.3 Å from the plane, with one Al site (the roomiest) left empty 1.5 Å away", "such_places_per_nm2": 2.2, "r²SCAN": {"site_without_the_guest": {"neighbours": "7 Al at a mean 2.88 Å and 4 Cu at a mean 2.83 Å", "Voronoi_volume_A3": 17.2}, "guest_off_that_site_A": 1.51, "guest_to_neighbours_A": {"Al": [2.39, 2.52, 2.61, 2.61, 2.66, 2.67, 2.82, 2.82], "Cu": [2.77, 2.78, 3.11, 3.11]}, "guest_Voronoi_volume_A3": 14.7, "largest_move_of_the_host_A": 0.74, "segregation_energy_eV": -0.69}}, {"form": "in place of Al, on the plane (the tightest site)", "such_places_per_nm2": 2.2, "r²SCAN": {"site_without_the_guest": {"neighbours": "4 Cu at a mean 2.38 Å and 9 Al at a mean 2.93 Å", "Voronoi_volume_A3": 13.7}, "guest_off_that_site_A": 0.74, "guest_to_neighbours_A": {"Al": [2.4, 2.44, 2.44, 2.51, 2.51], "Cu": [2.6, 2.6, 2.61, 2.61]}, "guest_Voronoi_volume_A3": 13.3, "largest_move_of_the_host_A": 0.12, "guest_Bader_charge_e": -3.01, "segregation_energy_eV": -0.43}}, {"form": "in place of Al, 2.3 Å from the plane", "such_places_per_nm2": 4.39, "r²SCAN": {"site_without_the_guest": {"neighbours": "4 Cu at a mean 2.53 Å and 9 Al at a mean 2.99 Å", "Voronoi_volume_A3": 15.4}, "guest_to_neighbours_A": {"Al": [2.41, 2.67, 2.7, 2.72, 2.91, 2.94, 2.95, 2.96], "Cu": [2.71, 2.71, 2.72, 2.72]}, "guest_Voronoi_volume_A3": 14.6, "largest_move_of_the_host_A": 0.35, "segregation_energy_eV": -0.41}}, {"form": "in place of Al, 1.5 Å from the plane", "such_places_per_nm2": 4.39, "r²SCAN": {"site_without_the_guest": {"neighbours": "4 Cu at a mean 2.59 Å and 11 Al at a mean 3.04 Å", "Voronoi_volume_A3": 15.9}, "guest_off_that_site_A": 0.38, "guest_to_neighbours_A": {"Al": [2.45, 2.64, 2.65, 2.74, 2.82, 2.84, 2.94, 2.94], "Cu": [2.78, 2.79, 2.83, 2.84]}, "guest_Voronoi_volume_A3": 15.0, "largest_move_of_the_host_A": 0.3, "segregation_energy_eV": -0.33}}, {"form": "in place of Al, 2.4 Å from the plane", "such_places_per_nm2": 4.39, "r²SCAN": {"site_without_the_guest": {"neighbours": "4 Cu at a mean 2.53 Å and 11 Al at a mean 3.10 Å", "Voronoi_volume_A3": 16.0}, "guest_off_that_site_A": 0.76, "guest_to_neighbours_A": {"Al": [2.41, 2.56, 2.71, 2.72, 2.72, 2.84, 2.86, 2.88], "Cu": [2.76, 2.78, 2.88, 2.88]}, "guest_Voronoi_volume_A3": 14.7, "largest_move_of_the_host_A": 1.52, "segregation_energy_eV": -0.17}}], "lowest_form": {"segregation_energy_eV": {"r²SCAN": -0.72, "PBEsol": -0.71, "RPBE": -0.73}, "agreement": "The methods agree on the sign. In r²SCAN, PBEsol and RPBE the boundary binds the guest. They span 0.02 eV, or 3% of the largest."}, "cohesion": {"method": "The cell is parted at a cut whose work is within 3% of the least that was found for the clean boundary, by 13 Å of vacuum, with a dipole correction, and relaxed. The change in the work of separation is the guest's energy on the faces less that in its lowest form at the boundary (Rice and Wang's measure), so a positive one strengthens it and a negative one embrittles it. This is ideal brittle parting, with no plasticity, and it matters only as far as the guest gathers there. r²SCAN relaxed 5 of the potential's forms on the faces.", "lab_check": "Too few measurements could be compared to pass or fail our changes to cohesion in conducting compounds. r²SCAN had the right sign for 0 of 2 guests that mechanical tests find to strengthen NiAl's boundaries, or for 2 of 2 with the guest left where the cut finds it. No other compound was checked.", "with_the_guest_in_its_lowest_form_on_or_just_under_either_face": {"form": "in place of Al, 1.6 Å beneath the outermost plane of a face that ends in Al and Cu", "r²SCAN": {"site_without_the_guest": {"neighbours": "2 Cu at a mean 2.57 Å and 8 Al at a mean 2.93 Å"}, "guest_off_that_site_A": 1.13, "guest_to_neighbours_A": {"Al": [2.39, 2.51, 2.6, 2.61, 2.75, 2.76, 2.78, 2.83], "Cu": [2.72, 2.73, 3.07, 3.08]}, "guest_Voronoi_volume_A3": 14.9, "largest_move_of_the_host_A": 0.55, "change_in_work_function_eV": 0.17, "segregation_energy_eV": -0.42}, "change_in_work_of_separation_eV_per_guest": {"r²SCAN": 0.3, "PBEsol": 0.27, "RPBE": 0.22}, "at_this_coverage": {"r²SCAN": {"J_m2": 0.05, "percent_of_the_clean_work": 2.1}}, "agreement": "The methods agree on the sign. In r²SCAN, PBEsol and RPBE it raises the work of separation of the boundary. They span 0.08 eV, or 27% of the largest."}, "with_the_guest_left_where_that_cut_finds_it": {"form": "in place of Al, 1.1 Å beneath the outermost plane of a face that ends in Al and Cu, though open to the vacuum", "r²SCAN": {"site_without_the_guest": {"neighbours": "2 Cu at a mean 2.49 Å and 7 Al at a mean 2.95 Å"}, "guest_off_that_site_A": 1.08, "guest_to_neighbours_A": {"Al": [2.38, 2.48, 2.49, 2.5, 2.58, 2.65], "Cu": [2.69, 2.84, 3.01, 3.15]}, "largest_move_of_the_host_A": 2.03, "guest_Bader_charge_e": -3.0, "change_in_work_function_eV": 0.04, "segregation_energy_eV": -0.26}, "change_in_work_of_separation_eV_per_guest": {"r²SCAN": 0.47, "PBEsol": 0.54, "RPBE": 0.34}, "at_this_coverage": {"r²SCAN": {"J_m2": 0.08, "percent_of_the_clean_work": 3.3}}, "agreement": "The methods agree on the sign. In r²SCAN, PBEsol and RPBE it raises the work of this parting, which isn't the easiest. They span 0.20 eV, or 37% of the largest."}}, "structure": {"about": "The lowest form at the boundary, relaxed in r²SCAN, in Å, from the guest outwards. The boundary is normal to z.", "cell": [[9.599, 0.0, 0.0], [-2.4, 9.489, 0.0], [0.0, 0.0, 26.702]], "atoms": "Ru 0.00 0.00 0.00; Al 0.45 1.16 -2.20; Al 0.44 1.16 2.21; Al -1.96 -0.70 -1.50; Al -1.96 -0.71 1.51; Al -1.95 1.72 0.02; Cu -0.78 -2.52 0.00; Al 0.44 2.71 0.00; Cu 1.61 -2.39 0.01; Al 0.44 -1.93 -2.17; Al 0.44 -1.93 2.18; Al 2.79 -0.62 -1.47; Al 2.79 -0.62 1.47; Al 2.90 1.81 0.00; Cu -0.73 -0.37 -3.82; Cu -0.73 -0.38 3.83; Cu -3.19 -2.42 0.00; Cu -0.73 3.45 -2.00; Cu -0.73 3.45 2.00; Cu 1.69 -0.37 -3.79; Cu 1.68 -0.37 3.79; Cu 1.69 3.41 1.95; Cu 1.69 3.41 -1.95; Al -4.42 -0.17 0.00; Al -1.89 1.88 -3.63; Al -1.90 1.88 3.64; Al -1.96 -3.91 -1.65; Al -1.97 -3.91 1.66; Cu 4.02 -2.40 0.00; Cu -3.11 -0.39 -3.78; Cu -3.12 -0.39 3.78; Al 2.86 1.87 -3.59; Al 2.85 1.87 3.59; Cu -3.07 3.40 -2.00; Al -4.30 1.21 -2.26; Cu -3.08 3.40 2.00; Al -4.30 1.21 2.26; Al 2.85 -3.86 -1.66; Al -1.90 4.71 0.00; Al 2.85 -3.86 1.67; Al -1.90 -2.61 -4.06; Al -1.90 -2.61 4.07; Al -4.29 2.98 0.00; Al 0.50 1.26 -5.38; Al 0.50 1.26 5.38; Cu 4.07 -0.37 3.78; Cu 4.08 -0.37 -3.78; Al 0.50 -4.36 -3.47; Al 0.50 -4.37 3.48; Al 0.49 3.69 -4.20; Al 0.49 3.69 4.20; Al 2.89 -2.59 -4.08; Al 2.89 -2.59 4.09; Al 0.50 -1.89 -5.46; Al 0.49 -1.89 5.47; Al 5.23 -2.05 -2.25; Al 5.23 -2.05 2.25; Al -1.90 -0.10 -6.06; Al -1.91 -0.10 6.07; Al 2.90 -0.10 -6.04; Al 2.89 -0.10 6.05; Cu -5.55 3.40 -1.98; Cu -5.55 3.39 1.98; Al -4.30 1.25 -5.37; Al -4.30 1.25 5.37; Al -1.88 3.12 -6.00; Al -1.89 3.12 6.00; Al 5.22 -4.73 0.00; Al -4.30 3.69 -4.20; Al -4.31 3.69 4.21; Cu -0.70 -4.13 -5.71; Cu -0.70 -4.13 5.71; Al -4.30 -1.89 -5.46; Al -4.31 -1.89 5.47; Cu 1.70 -4.12 -5.72; Cu 1.70 -4.12 5.73; Al 2.91 3.11 -5.98; Al 2.91 3.11 5.99; Cu -3.10 -4.13 -5.72; Cu -3.10 -4.13 5.73; Al 5.28 -4.45 -3.49; Al 5.28 -4.45 3.50; Cu -0.69 1.54 7.62; Cu -0.68 1.54 -7.62; Al 0.52 -0.69 -7.89; Al 0.52 -0.70 7.89; Al -1.89 -2.51 -7.30; Al -1.89 -2.51 7.30; Cu 1.72 1.54 -7.61; Cu 1.71 1.54 7.61; Cu 4.11 -4.13 -5.72; Cu 4.10 -4.13 5.72; Al 2.91 -2.49 -7.29; Al 2.91 -2.50 7.30; Al 0.52 3.79 -7.34; Al 0.51 3.79 7.35; Cu -3.08 1.55 -7.61; Cu -3.09 1.54 7.61; Cu 4.11 1.54 7.61; Cu 4.11 1.54 -7.61; Al 0.51 -3.84 -7.96; Al 0.51 -3.84 7.96; Al -4.28 -0.70 -7.88; Al -4.28 -0.70 7.89; Al -4.29 3.79 -7.34; Al -4.29 3.79 7.34; Al -1.88 0.02 -9.27; Al -1.89 0.02 9.27; Al 2.92 0.02 -9.27; Al 2.92 0.02 9.27; Cu -0.69 -2.22 -9.56; Cu -0.69 -2.22 9.56; Al -1.88 3.21 -9.13; Al -1.88 3.21 9.13; Cu 1.72 -2.22 -9.56; Cu 1.72 -2.22 9.56; Al 0.52 1.83 -9.83; Al 0.52 1.83 9.83; Al 2.92 3.21 -9.13; Al 2.92 3.21 9.13; Cu -3.08 -2.22 -9.56; Cu -3.08 -2.22 9.56; Al 5.31 -3.85 -7.96; Al 5.30 -3.85 7.97; Cu 4.11 -2.22 -9.56; Cu 4.11 -2.22 9.56; Al -1.88 -4.48 -9.73; Al -1.88 -4.48 9.73; Al -4.28 1.83 -9.83; Al -4.28 1.83 9.83; Al 2.92 -4.48 -9.73; Al 2.92 -4.48 9.73; Al 0.52 -0.56 -11.10; Al 0.52 -0.56 11.10; Al 0.52 -3.83 -11.07; Al 0.52 -3.83 11.08; Cu -0.65 3.45 -11.36; Cu -0.65 3.45 11.37; Al -4.28 -0.56 -11.10; Al -4.28 -0.56 11.10; Al -1.88 1.26 -11.71; Al -1.88 1.26 11.71; Cu 1.69 3.45 -11.36; Cu 1.69 3.45 11.37; Al 2.92 1.26 -11.71; Al 2.92 1.26 11.71; Al -1.88 -1.97 -11.84; Al -1.88 -1.97 11.84; Cu -3.11 3.45 -11.36; Cu -3.11 3.45 11.37; Al 2.92 -1.97 -11.84; Al 2.92 -1.97 11.84; Al 5.32 -3.83 -11.07; Al 5.32 -3.83 11.08; Cu -5.45 3.45 -11.36; Cu -5.45 3.45 11.37; Cu -0.68 -0.23 -13.35; Cu 1.72 -0.23 -13.35; Al 0.52 2.10 -13.35; Al 0.52 -2.48 -13.35; Cu -3.08 -0.23 -13.35; Cu 4.12 -0.23 -13.35; Al -1.88 3.94 -13.35; Al -4.28 2.10 -13.35; Al -1.88 -4.39 -13.35; Al 2.92 3.94 -13.35; Al 2.92 -4.39 -13.35; Al 5.32 -2.48 -13.35"}, "run_times": ["relaxations with the learned potential PET-MAD, which propose the guest's sites, 3 runs (96 to 168 atoms): 46 to 304 s each on 16 vCPUs (AMD EPYC, Intel Xeon).", "r²SCAN relaxation, 19 runs (96 to 168 atoms): 84 to 2,640 s each on 8 vCPUs (AMD EPYC, Intel Xeon).", "r²SCAN single point, with a search for lower electronic states, in the DFT code (96 atoms): 375 s on 8 vCPUs (AMD EPYC).", "r²SCAN single point, with a search for lower electronic states, in the DFT code, 9 runs (96 to 168 atoms): 23 to 51 s each on one H100.", "PBEsol stresses of the perfect crystal, for its lattice, in the DFT code (6 atoms): 51 s on 16 vCPUs (AMD EPYC).", "PBEsol single point, with a search for lower electronic states, in the DFT code, 2 runs (96 atoms): 158 to 179 s each on 8 vCPUs (AMD EPYC).", "RPBE stresses of the perfect crystal, for its lattice, in the DFT code (6 atoms): 49 s on 16 vCPUs (AMD EPYC).", "RPBE single point, with a search for lower electronic states, in the DFT code, 2 runs (96 atoms): 138 to 200 s each on 8 vCPUs (AMD EPYC).", "r²SCAN relaxation, in which at least one calculation stopped for want of memory: 558 s on 8 vCPUs (AMD EPYC).", "r²SCAN relaxation (168 atoms): 679 s on 16 vCPUs (Intel Xeon).", "r²SCAN single point, with a search for lower electronic states, in the DFT code, 2 runs (168 atoms): 719 to 861 s each on 16 vCPUs (AMD EPYC, Intel Xeon).", "PBEsol single point, with a search for lower electronic states, in the DFT code, 3 runs (168 atoms): 20 to 24 s each on one H100.", "PBEsol single point, with a search for lower electronic states, in the DFT code, 2 runs (168 atoms): 178 to 584 s each on 16 vCPUs (AMD EPYC, AMD EPYC 9R45).", "RPBE single point, with a search for lower electronic states, in the DFT code, 3 runs (168 atoms): 20 to 27 s each on one H100.", "RPBE single point, with a search for lower electronic states, in the DFT code, 2 runs (168 atoms): 336 to 449 s each on 16 vCPUs (AMD EPYC, Intel Xeon 6975P-C).", "r²SCAN relaxation, 5 runs (168 atoms): 24 to 30 s each on one H100."]}